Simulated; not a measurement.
{"formula": "CoCr2O4", "space_group": "Fd-3m", "property": "the electronic and static permittivities, Born charges and optical vibrations at Γ", "method": {"name": "the dielectric response, starting from the crystal as relaxed in r²SCAN+D3", "program": "our DFT code", "run_in": "r²SCAN+D3, with HSE06's ε∞", "as_run": ["Our DFT code calculated the vibrations at Γ and the Born charges in r²SCAN+D3, from the forces and the Berry phases with atoms moved, for the relaxed crystal, in its magnetic order. Perturbation theory here doesn't take that functional with spin, so the electronic permittivity is HSE06's, on the same structure. In our tests HSE06's electronic permittivity was 5% below the measured one in MnO, and 7 to 25% below PBEsol+U's in four oxides."], "by_quantity": ["birefringence: HSE06, on the structure from r²SCAN+D3, of the electrons alone, at long wavelengths; in size", "electronic permittivity: HSE06, on the structure from r²SCAN+D3", "refractive index: HSE06, on the structure from r²SCAN+D3, of the electrons alone, at long wavelengths"], "in_general": "Perturbation theory gives the electronic permittivity and, except in most magnets, the Born charges. Where it can't take the ground state's functional, another stands in. Harmonic vibrations give the ions' part. Against measurements, r²SCAN's electronic permittivity was typically 5% off (HSE06's 2%), at worst 31% high or 66% low, and the top frequency 3%. Across 120 crystals, r²SCAN's static permittivity was typically 4% off below 20, and 21% above. Our DFT code gives the electrons' response and force constants. A repeat uses VASP. Our own scripts take slopes where runs give only forces or Berry phases, impose symmetry and sum rules, find the modes, and apply Gonze and Lee's formulas."}, "notes": ["Our DFT code calculated the vibrations at Γ and the Born charges in r²SCAN+D3, from the forces and the Berry phases with atoms moved, for the relaxed crystal, in its magnetic order. Perturbation theory here doesn't take that functional with spin, so the electronic permittivity is HSE06's, on the same structure. In our tests HSE06's electronic permittivity was 5% below the measured one in MnO, and 7 to 25% below PBEsol+U's in four oxides."], "caution": "Some of these results are doubtful; see the notes after them.", "values": {"electronic_permittivity": "4.74 (in HSE06, on the structure from r²SCAN+D3)", "static_permittivity": 10.4, "refractive_index": "2.177 (in HSE06, on the structure from r²SCAN+D3)", "birefringence": "0 (in HSE06, on the structure from r²SCAN+D3)", "lowest_optical_vibration_at_Γ_in_cm⁻¹": "196 (in r²SCAN+D3)", "highest_vibration_at_Γ_without_the_longitudinal_shift_in_cm⁻¹": "678 (in r²SCAN+D3)", "highest_vibration_at_Γ_with_the_longitudinal_shift_in_cm⁻¹": 719}, "structure": {"origin_choice": 2, "cell": {"a": 8.293}, "sites": [["Co", "8a", 0.125, 0.125, 0.125], ["Cr", "16d", 0.5, 0.5, 0.5], ["O", "32e", 0.2613, 0.2613, 0.2613]], "relaxed_in": "r²SCAN+D3", "starting_structure": "a measured one from the Crystallography Open Database"}, "notes_on_the_results": {"notes": ["Electronic permittivity ε∞, with the ions held: 4.74. Well below the gap and above the vibrations, the mean gives a refractive index of 2.177.", "Born charges in e, as means over directions: Co +2.40, Cr +3.26 (principal values +2.80, +2.80 and +4.18), O −2.23.", "Static permittivity, with the ions free and the cell held: 10.4. Of the 5.65 that the ions add to the mean, 4.01 comes from the vibration at 474 cm⁻¹ (kinetic energy 66% O and 34% Cr), 0.71 from that at 591 cm⁻¹ (81% O and 18% Cr) and 0.67 from that at 210 cm⁻¹ (60% Co, 27% Cr and 13% O). The polar vibrations' mean frequency, weighted by what each adds and taken over inverse squares, is 392 cm⁻¹.", "Optical vibrations at Γ, without the longitudinal shift, in cm⁻¹: 196 (×3), 199 (×3), 210* (×3), 324 (×2), 395* (×3), 432 (×3), 450 (×3), 457 (×2), 474* (×3), 489 (×2), 503, 511 (×3), 591* (×3), 599 (×3), 648, 678. Those marked * are infrared-active. The lowest one's kinetic energy is 94% Co, and the highest one's 100% O. With the field that a long polar wave brings, the highest frequency in any direction is 719 cm⁻¹, and that vibration's kinetic energy is 72% O and 25% Cr.", "For comparison, the crystal was relaxed again and calculated wholly in PBEsol, with a U of 3.32 eV on Co and 2.8 eV on Cr, without dispersion forces. Its volume there is 1.1% larger. That gives a mean electronic permittivity of 6.08 and a static one of 11.2, with the lowest vibration at 192 cm⁻¹."], "on_the_method": {"caveats": ["D3's coefficients change steeply with this crystal's size, which may have given it a false cell, energy, modulus or magnetic order."]}}, "run_times": {"this_calculation": ["Our DFT code, r²SCAN+D3 finite-difference Γ-point phonons with their ground state (14 atoms, 5×5×5 k-mesh, spin-polarised): 68 s on 16 vCPUs (AMD EPYC).", "Our DFT code, r²SCAN+D3 single point with Berry-phase polarisation, 5 runs (14 atoms, 5×5×5 k-mesh, spin-polarised): 26 to 82 s each on 4 vCPUs (AMD EPYC), summing to 5.1 min.", "Our DFT code, HSE06 single point (14 atoms, 3×3×3 k-mesh, spin-polarised): 23 s on 16 vCPUs (AMD EPYC).", "Our DFT code, HSE06 DFPT permittivity and Born charges with their ground state (14 atoms, 3×3×3 k-mesh, spin-polarised): 54 s on 16 vCPUs (AMD EPYC).", "Our DFT code, PBEsol+U single point, 5 runs (14 atoms, spin-polarised): from 5 s (4×4×4 k-mesh) to 24 s (7×7×7 k-mesh) on 4 vCPUs (AMD EPYC), summing to 59 s.", "Our DFT code, PBEsol+U search for the lowest filling of the orbitals, 2 runs (14 atoms, 16 k-points, spin-polarised, light settings): 4 to 11 s each on 4 vCPUs (AMD EPYC).", "Our DFT code, PBEsol+U relaxation (14 atoms, 4×4×4 k-mesh, spin-polarised, 4 steps): 34 s on 4 vCPUs (AMD EPYC).", "Our DFT code, PBEsol+U single point with band energies, 4 runs (14 atoms, 7×7×7 k-mesh, spin-polarised): from 15 s (bands at 21 k-points) to 24 s (bands at 34 k-points) on 4 vCPUs (AMD EPYC), summing to 71 s.", "Our DFT code, PBEsol+U DFPT Γ-point phonons, permittivity and Born charges with their ground state (14 atoms, 5×5×5 k-mesh, spin-polarised): 1.7 min on 16 vCPUs (AMD EPYC).", "Together these used 98 vCPU-minutes."]}}